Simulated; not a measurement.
{"step": "Ru(C6H6)(tmm)* → Ru(CH2C(CH)CH2)(C6H6)* + H*", "abbreviations": {"tmm": "trimethylenemethane, C4H6", "C6H6": "benzene, C6H6"}, "face": "Ru(0001)", "about": "Part of a network of reactions for the thermal atomic layer deposition of Ru on itself. The slab was cut from the crystal at rev-vdW-DF2's lattice (a = 2.711, c = 4.276 Å), and is 6.4 Å thick, with its lowest 50% of atoms held. In rev-vdW-DF2's tests of this slab with Cl, CO and an adatom, a finer k-mesh than the energies' moved an energy of adsorption by up to 0.01 eV (0.5%), a wider cell (where the site was the same) by 0.01 eV (0.6%), and more held layers by 0.07 eV (3.3%), where the percentages are of those energies' mean size.", "method": "Plane-wave PAW DFT in our DFT code. rev-vdW-DF2 made the structures and vibrations, from starts that learned potentials proposed, and r²SCAN+rVV10, optB88-vdW and RPBE are single points on those structures. optB88-vdW is close kin to rev-vdW-DF2, so their agreement shows little, and RPBE has no dispersion, so it binds large fragments too weakly. A star marks what is adsorbed. Each fragment is alone in its cell on a clean face, where a film that grows is crowded and rough. Energies are electronic, with no zero-point energy unless they say so. The slab is Ru100, with its lowest 50 atoms held, in a cell of 1.59 nm² by 25 Å, with a dipole correction. Its k-mesh is 2×2 shifted for structures and 3×3 shifted for energies, which are extrapolated from a Gaussian smearing of 0.2 eV. Each energy had a search for lower electronic states. rev-vdW-DF2's also tested for a magnet, and the other methods have spin only where it found one. Wavenumbers are with the slab held still, so by the reduced mass the stretch of a bond to one of its atoms is too low, by up to about half where that atom is much the lighter. Reactants and products are each at their lowest found, and apart, from runs that aren't among those timed here. For a metal complex that any cycle doses, a whole silane, H2, O2, O3 and N2O, that is only among the forms in which it lands from the gas. Free molecules and solids were relaxed in rev-vdW-DF2 too, in cells and meshes of their own, and each method has one cutoff for them and the slab. Atoms count as bonded within 1.22 times the sum of their covalent radii plus 0.1 Å, and hollows of different stacking aren't told apart.", "search": "The learned potential PET-MAD began 18 scans and 40 guesses with the bonds half made, and refined the lowest, which it also tried at 24 other places. Another learned potential climbed from 32 copies of the lowest tops. DFT tried 2 of the lowest paths, and a lower one may exist. Moves between sites and conformers are taken to be faster than the step. One calculator jumped between all these structures, which is the likely cause of any warning on its trajectory's energy.", "known_errors": ["Against 15 barriers of small molecules on Ru, Rh, Ir and NiAl, derived from measurements (three are those of functionals that match molecular beams, one of them RPBE), the mean absolute error was 0.41 eV (46% of the mean size) in rev-vdW-DF2, 0.50 (55%) in r²SCAN+rVV10, 0.35 (39%) in optB88-vdW and 0.16 (18%) in RPBE. On average rev-vdW-DF2 put the 7 from the gas 0.56 eV (77%) too low, the 5 splittings on the surface 0.29 eV (31%) too low and the 3 recombinations 0.28 eV (22%) too high. In rev-vdW-DF2, 29 differences between them of over 0.2 eV (0.87 on average) were 58% off, and 86% had the right sign. So rev-vdW-DF2 missed our pass mark (0.2 eV and 25%, with differences under 50% off and 85% right in sign). RPBE met it. Trends between faces are barely tested. No measured case had a halogen, a precursor or a large ligand, or was on Mo or a silicide.", "In all 26 whole reactions that were checked against tabulated enthalpies (of metal halides, carbonyls and RuO₄), all four methods put the way from the gaseous precursor to the film too far uphill, by a mean 1.6 to 1.9 eV a molecule (47% to 57% of the mean size). Their spread doesn't show this error, and how it's shared among the steps is unknown.", "A random 162 steps were searched again on PET-MAD alone, about three times as hard and from another seed. In rev-vdW-DF2 its top was over 0.1 eV lower (about 14% of a typical barrier) in 24, and that much higher in 11. Only 10 of the lower ones were converged saddles that lead to the products, and those were at most 0.5 eV lower.", "As a test of the program alone, VASP made r²SCAN+rVV10 single points on the same structures for 1099 steps of smaller fragments without spin. Its barriers differed from our DFT code's by a mean 0.004 eV (0.6% of their mean size), and by at most 0.03."], "outcome": "The top is a saddle that was converged on DFT's forces, with a negative curvature along its mode. DFT relaxations from its two sides gave the structures before and after it. Those could stop at 0.05 eV/Å, so either may be a shelf and no true minimum.", "top_above_the_reactants_eV": {"rev-vdW-DF2": 0.62, "r²SCAN+rVV10": 0.66, "optB88-vdW": 0.66, "RPBE": 0.4, "range": "0.26 eV, 44% of their mean size (0.04 eV without RPBE)"}, "top_above_the_free_molecule_eV": {"rev-vdW-DF2": -1.12, "r²SCAN+rVV10": -1.44, "optB88-vdW": -0.98, "RPBE": 0.59, "range": "2.03 eV, 197% of their mean size (0.46 eV without RPBE)", "signs": "differ, but only by RPBE's"}, "reaction_energy_eV": {"rev-vdW-DF2": -2.59, "r²SCAN+rVV10": -2.74, "optB88-vdW": -2.54, "RPBE": -2.11, "range": "0.63 eV, 25% of their mean size (0.20 eV without RPBE)", "signs": "agree"}, "rates": {"about": "By transition-state theory, at kT/h over the highest in free energy of the top and the two sides, with no tunnelling, diffusion or count of equivalent paths. Where two fragments meet, a constant is per site, and is to be multiplied by both coverages. The adsorbate's atoms vibrate harmonically on a rigid slab, with imaginary modes and those under 50 cm⁻¹ raised to that, which understates the entropy of what is loosely bound.", "°C": [200, 300, 400], "forward": {"rev-vdW-DF2_zero_point_change_to_the_top_eV": -0.16, "rev-vdW-DF2_prefactor_over_the_top_at_300_°C_per_s": "1.9e+12", "log10_rate_constant_per_s": {"rev-vdW-DF2": [7.4, 8.3, 8.9], "r²SCAN+rVV10": [7.0, 7.9, 8.6], "optB88-vdW": [7.0, 7.9, 8.6], "RPBE": [9.7, 10.2, 10.5], "range": [2.7, 2.3, 1.9], "range_without_RPBE": [0.4, 0.4, 0.3]}}, "backward": {"rev-vdW-DF2_zero_point_change_to_the_top_eV": -0.05, "rev-vdW-DF2_prefactor_over_the_top_at_300_°C_per_s": "1.7e+13", "log10_rate_constant_per_s": {"rev-vdW-DF2": [-20.5, -14.6, -10.4], "r²SCAN+rVV10": [-22.5, -16.2, -11.8], "optB88-vdW": [-20.4, -14.5, -10.3], "RPBE": [-13.0, -8.4, -5.1], "range": [9.5, 7.8, 6.7], "range_without_RPBE": [2.1, 1.7, 1.5]}}, "from_the_gas": {"about": "Of an ideal gas that is trapped at every collision, and then either leaves or takes this step, on 15 sites a nm².", "collisions_per_site_and_s_at_10_Pa": [5300.0, 4800.0, 4400.0], "log10_chance_per_collision": {"rev-vdW-DF2": [0.0, 0.0, 0.0], "r²SCAN+rVV10": [0.0, 0.0, 0.0], "optB88-vdW": [0.0, 0.0, 0.0], "RPBE": [-9.0, -8.1, -7.4], "range": [9.0, 8.1, 7.4], "range_without_RPBE": [0.0, 0.0, 0.0]}}}, "in_rev-vdW-DF2": {"apart": {"Ru(C6H6)(tmm)*": "C to 1 Ru (×3)", "Ru(CH2C(CH)CH2)(C6H6)*": "Ru to 3 Ru; C to 2 Ru; C to 1 Ru (×3)", "H*": "H to 3 Ru"}, "along_the_path": {"before": {"eV_against_the_top_on_the_structures_mesh": -0.14, "parting_C2–H3_Å": 1.18, "bonded": "C to 3 Ru; H to 1 Ru (×2); C to 1 Ru"}, "top": {"eV_against_the_top_on_the_structures_mesh": 0.0, "parting_C2–H3_Å": 1.51, "bonded": "C to 3 Ru; H to 1 Ru (×2); C to 1 Ru"}, "after": {"eV_against_the_top_on_the_structures_mesh": -0.89, "parting_C2–H3_Å": 3.13, "bonded": "C to 3 Ru; H to 3 Ru; H to 1 Ru; C to 1 Ru"}}, "at_the_top": {"bonds_to_the_slab_Å": {"C2–Ru(s)": [2.09, 2.21, 2.23], "H3–Ru(s)": [1.7], "H4–Ru(s)": [1.9], "C5–Ru(s)": [2.32]}, "own_bonds_Å": {"Ru1–C2": 2.33, "C2–H4": 1.19, "Ru1–C5": 2.08, "C2–C5": 1.52, "Ru1–C6": 2.17, "C5–C6": 1.45, "Ru1–C9": 2.17, "C5–C9": 1.45, "Ru1–C12": 2.26, "Ru1–C14": 2.25, "C12–C14": 1.42, "Ru1–C16": 2.27, "C14–C16": 1.42, "Ru1–C18": 2.2, "C16–C18": 1.42, "Ru1–C20": 2.21, "C18–C20": 1.43, "Ru1–C22": 2.21, "C12–C22": 1.42, "C20–C22": 1.43}, "bader_charge_e": -0.12, "bader_charges_e": {"Ru1": 0.69, "C2": -0.44, "C5": -0.14, "C6": -0.14, "C9": -0.15, "C12": -0.08, "C14": -0.08, "C16": -0.08, "C18": -0.07, "C20": -0.09, "C22": -0.07}, "work_function_eV": {"clean": 5.29, "with_it": 4.04}, "d_band_centre_of_the_bonded_atoms_when_clean_eV": -1.46, "largest_move_of_a_slab_atom_Å": 0.07, "wavenumbers_cm-1": "796i 29 35 48 65 70 121 144 216 247 292 333 334 368 392 401 407 417 460 502 584 594 603 615 636 737 759 773 776 837 838 858 878 907 921 924 940 946 967 969 992 994 999 1128 1129 1134 1155 1209 1268 1314 1368 1388 1421 1422 1424 1480 1482 1610 2111 2880 3002 3045 3081 3094 3096 3098 3104 3108 3119", "structure_Å": "Ru1 0.00 0.00 3.81; C2 0.32 0.27 1.53; H3 -1.03 -0.38 1.75; H4 0.28 1.41 1.86; C5 1.37 -0.50 2.33; C6 2.08 0.31 3.30; H7 2.34 1.34 3.02; H8 2.81 -0.20 3.93; C9 0.90 -1.74 2.90; H10 1.61 -2.32 3.50; H11 0.16 -2.35 2.35; C12 -0.98 1.82 4.75; H13 -0.81 2.86 4.48; C14 -1.96 1.06 4.07; H15 -2.55 1.52 3.27; C16 -2.18 -0.31 4.37; H17 -2.92 -0.89 3.82; C18 -1.31 -0.95 5.30; H19 -1.41 -2.02 5.48; C20 -0.31 -0.21 5.99; H21 0.36 -0.71 6.69; C22 -0.13 1.17 5.68; H23 0.69 1.72 6.14; Ru(s) -0.97 -0.46 0.06; Ru(s) 1.80 -0.46 0.05; Ru(s) 0.43 1.91 0.03"}}, "notes": ["Ru(C6H6)(tmm)* is taken as it lands from the gas, with no full bond from its Ru to the slab. A form with one may be much lower, and may be the one in which it lands on another face.", "Whatever has over nine atoms other than H is in a wider cell than the rest. Each energy is taken against its own cell's clean slab.", "In RPBE the reactant lies above the free molecule at this structure, so that method's rates here mean little."], "run_times": ["a search for a fragment's poses with the learned potential PET-MAD (123 atoms): 1,322 s on 16 vCPUs (AMD EPYC).", "a search for a step's saddles with the learned potential PET-MAD (123 atoms): 3,734 s on 16 vCPUs (AMD EPYC).", "rev-vdW-DF2 search for a saddle and its ends in our DFT code, with the learned potential PET-MAD choosing the steps, 2 runs (123 atoms): 1,615 to 1,872 s each on 16 vCPUs (AMD EPYC).", "rev-vdW-DF2 relaxation of a slab in our DFT code (100 atoms): 82 s on 16 vCPUs (AMD EPYC).", "rev-vdW-DF2 single point on a slab in our DFT code, with a search for lower electronic states, 3 runs (100 to 123 atoms): 47 to 1,304 s each on 16 vCPUs (AMD EPYC).", "r²SCAN+rVV10 single point on a slab in our DFT code, with a search for lower electronic states, 2 runs (100 to 123 atoms): 266 to 430 s each on 16 vCPUs (AMD EPYC).", "optB88-vdW single point on a slab in our DFT code, with a search for lower electronic states, 2 runs (100 to 123 atoms): 78 to 164 s each on 16 vCPUs (AMD EPYC).", "RPBE single point on a slab in our DFT code, with a search for lower electronic states, 2 runs (100 to 123 atoms): 54 to 117 s each on 16 vCPUs (AMD EPYC).", "searches for saddles and their ends with a learned potential, and not DFT (123 atoms): 19 s on one shared H100.", "rev-vdW-DF2 force constants of an adsorbate by finite differences in our DFT code, 4 runs (123 atoms): 1,836 to 1,859 s each on 16 vCPUs (AMD EPYC)."]}